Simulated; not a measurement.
{"formula": "SrCuMg(PO4)2", "space_group": "P-1", "property": "magnetic ground state among collinear orders", "method": {"name": "r²SCAN+U (U = 3 eV on Cu)", "program": "dft", "known_error": "It can choose the wrong order, or give one to a crystal that really has none, and on three antiferromagnets of divalent Cu in our tests, r²SCAN with a U made the strongest coupling 1.3 to 1.9 times the measured one. Its competing phases and elements may have used one too. Put on one zero, their energies agreed within 0.13 meV per atom in nine of ten, but about one magnetic run in fifty ended in another state."}, "notes": ["The moments are spins alone, and a site's is that within a sphere whose radius is about 0.4 of its atom's shortest bond.", "A label such as O1 counts that element's sites, in the structure's order.", "In our tests on ten oxides and oxychlorides of divalent Cu, the gap in r²SCAN with a U missed measured ones by 0.4 eV on average, and was from 1.0 too narrow to 0.4 too wide."], "caution": "Some of these results are doubtful; see the notes after them.", "values": {"magnetic_order": "antiferromagnetic", "kind_of_order_is_decided_in_this_method": true, "net_moment_μB_per_formula_unit": 0.0, "site_moments_μB": {"Cu": [0.74, -0.74], "O1": [0.05, -0.05], "O2": [0.05, -0.05], "O4": [0.04, -0.04], "O7": [0.05, -0.05]}, "list_of_orders": [{"order": "spins opposed in none of the Cu–Cu pairs at 2.91 Å, all at 4.42 Å, none at 4.53 Å and all at 7.84 Å", "energy_meV_per_magnetic_atom": -0.7}, {"order": "spins opposed in none of the Cu–Cu pairs at 2.91 Å, all at 4.42 Å, none at 4.53 Å and none at 7.84 Å", "energy_meV_per_magnetic_atom": -0.7}, {"order": "spins opposed in all of the Cu–Cu pairs at 2.91 Å, all at 4.42 Å, all at 4.53 Å and none at 7.84 Å", "energy_meV_per_magnetic_atom": -0.6}, {"order": "the ground state's order (spins opposed in all of the Cu–Cu pairs at 2.91 Å, all at 4.42 Å, all at 4.53 Å and all at 7.84 Å)", "energy_meV_per_magnetic_atom": -0.6}, {"order": "parallel spins", "energy_meV_per_magnetic_atom": 0}]}, "structure": {"cell": {"a": 5.601, "b": 6.6, "c": 9.1, "alpha": 109.29, "beta": 101.63, "gamma": 99.32}, "sites": [["Sr", "2i", 0.2355, 0.2005, 0.4388], ["Cu", "2i", 0.142, 0.8546, 0.0471], ["Mg", "2i", 0.4987, 0.4184, 0.1502], ["P", "2i", 0.1095, 0.5732, 0.2561], ["P", "2i", 0.3426, 0.0274, 0.7994], ["O", "2i", 0.118, 0.4037, 0.092], ["O", "2i", 0.1219, 0.9359, 0.857], ["O", "2i", 0.1396, 0.481, 0.7024], ["O", "2i", 0.1531, 0.8047, 0.2495], ["O", "2i", 0.2473, 0.9878, 0.6218], ["O", "2i", 0.3413, 0.5549, 0.3725], ["O", "2i", 0.4503, 0.1032, 0.1753], ["O", "2i", 0.4618, 0.2761, 0.9065]], "relaxed_in": "r²SCAN+U (U = 3 eV on Cu)", "starting_structure": "a calculated one from the Materials Project"}, "ground_state": {"method": "r²SCAN+U", "program": "dft", "energy_above_hull_meV_per_atom": 4}, "notes_on_the_results": {"notes": ["By their coarse meshes of k-points, the list's energies can be several meV off.", "The lowest orders that were compared lie within 1 meV per magnetic atom of each other, so in this method the crystal would order only below about 10 K, if at all, unless other pairs of spins couple more strongly.", "Spins are opposed in all of the Cu–Cu pairs at 2.91 Å. The spins form alternating (0 1 −1) layers, 2.3 to 3.7 Å apart.", "This is the lowest state found from 17 collinear starts. The list's distances and energies, per Cu, are from rougher runs with fewer k-points, on the structure relaxed from parallel spins. With the full k-points, and relaxed only where that promised a gain, this state lies 0.6 meV per Cu below parallel spins. Relaxing this order promised next to no gain, so its structure is the one to which the parallel start relaxed. The order that is lowest in the list has no final run to set against this one, so the pattern of the opposed spins is in doubt. The list leaves out further states, from −0.6 up.", "The electrons with a U may settle in several states, and this is the lowest that a search found in this cell."]}}